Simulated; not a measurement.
{"series": "Core levels after a step on hydroxylated α-Al₂O₃(0001), with 15.3 bridging OH per nm²: first AlL₃ binds at O–H and loses L as HL; then the grafted group loses L as HL to another O–H; and in this step H₂O replaces the grafted group's L with OH, releasing HL", "what_changes": "the ligand L", "about": "These values are gathered from the members' own records, and the series may have further members that aren't given here. A pair of members is compared in the methods that have both. The methods disagree on it if two put it in opposite orders, each by more than any stated margin, and it's otherwise too close to tell if one is within that margin. Signs are counted likewise. A percentage is null where the mean size is within the margin. Agreement between methods doesn't show that they're right.", "quantities": [{"quantity": "Al 2p3/2 binding energy from the clean face's vacuum level, in eV", "methods_and_checks": ["Plane-wave PAW DFT in VASP 6.6.1, as the difference of total energies with and without a core hole, corrected on a surface for the hole's periodic images. Each functional takes the same structure, which r²SCAN+rVV10 in our DFT code relaxed, mostly from a learned potential's proposal. Each element's binding energies are tied to one measured line, so the functionals' agreement on their size shows little, and it's their changes between members that test them. The runs have a frozen core, and on our test molecules r²SCAN's 2p shifts of Al, Si, P and S were on average 6 to 7% larger than all-electron PySCF's, by up to 0.6 eV, and some metals' were off by as large a share or more. A small shift whose initial- and final-state parts nearly cancel can be off by a larger one. A member with unlike atoms of an element gives the sort that its note names. Unless the quantity names an element, that atom can be of another element from one member to the next, as the one that binds comes first. Outside metals each face has its own zero, its vacuum level, so a change of binding energy between faces includes that of their potentials, and spectra wouldn't show it as it stands. Members can differ in their site and coverage, and their own records have the known errors."], "members": [{"member": "Cl", "note": "2p3/2 of Al in AlHO, bonded to O, and to 3 O of the surface; its sort is unchecked against measurements", "r²SCAN": 77.48, "HSE06": 77.42, "PBEsol": 77.34}, {"member": "Me", "note": "2p3/2 of Al in AlHO, bonded to O, and to 3 O of the surface; its sort is unchecked against measurements", "r²SCAN": 77.62, "HSE06": 77.57, "PBEsol": 77.47}], "agreement": {"margin": 0.1, "all methods": {"on_each_member's_sign": {"agree": 2, "disagree": 0}, "on_each_pair's_order": {"agree": 1, "disagree": 0}}, "HSE06 against r²SCAN": {"on_each_member's_sign": {"agree": 2, "disagree": 0}, "on_each_pair's_order": {"agree": 1, "disagree": 0}, "mean_difference": -0.055, "mean_absolute_difference_as_percent_of_the_mean_size": 0.1, "mean_absolute_difference_in_changes_between_members_as_percent_of_their_mean_size": 7.1}, "PBEsol against r²SCAN": {"on_each_member's_sign": {"agree": 2, "disagree": 0}, "on_each_pair's_order": {"agree": 1, "disagree": 0}, "mean_difference": -0.145, "mean_absolute_difference_as_percent_of_the_mean_size": 0.2, "mean_absolute_difference_in_changes_between_members_as_percent_of_their_mean_size": 7.1}}}, {"quantity": "O 1s binding energy from the clean face's vacuum level, in eV", "methods_and_checks": ["Plane-wave PAW DFT in VASP 6.6.1, as the difference of total energies with and without a core hole, corrected on a surface for the hole's periodic images. Each functional takes the same structure, which r²SCAN+rVV10 in our DFT code relaxed, mostly from a learned potential's proposal. Each element's binding energies are tied to one measured line, so the functionals' agreement on their size shows little, and it's their changes between members that test them. The runs have a frozen core, and on our test molecules r²SCAN's 2p shifts of Al, Si, P and S were on average 6 to 7% larger than all-electron PySCF's, by up to 0.6 eV, and some metals' were off by as large a share or more. A small shift whose initial- and final-state parts nearly cancel can be off by a larger one. A member with unlike atoms of an element gives the sort that its note names. Unless the quantity names an element, that atom can be of another element from one member to the next, as the one that binds comes first. Outside metals each face has its own zero, its vacuum level, so a change of binding energy between faces includes that of their potentials, and spectra wouldn't show it as it stands. Members can differ in their site and coverage, and their own records have the known errors."], "members": [{"member": "Cl", "note": "1s of O in AlHO, bonded to H and Al; its sort is unchecked against measurements", "r²SCAN": 535.48, "HSE06": 535.42, "PBEsol": 535.5}, {"member": "Me", "note": "1s of O in AlHO, bonded to H and Al; its sort is unchecked against measurements", "r²SCAN": 535.76, "HSE06": 535.71, "PBEsol": 535.78}], "agreement": {"margin": 0.1, "all methods": {"on_each_member's_sign": {"agree": 2, "disagree": 0}, "on_each_pair's_order": {"agree": 1, "disagree": 0}}, "HSE06 against r²SCAN": {"on_each_member's_sign": {"agree": 2, "disagree": 0}, "on_each_pair's_order": {"agree": 1, "disagree": 0}, "mean_difference": -0.055, "mean_absolute_difference_as_percent_of_the_mean_size": 0.0, "mean_absolute_difference_in_changes_between_members_as_percent_of_their_mean_size": 3.6}, "PBEsol against r²SCAN": {"on_each_member's_sign": {"agree": 2, "disagree": 0}, "on_each_pair's_order": {"agree": 1, "disagree": 0}, "mean_difference": 0.02, "mean_absolute_difference_as_percent_of_the_mean_size": 0.0, "mean_absolute_difference_in_changes_between_members_as_percent_of_their_mean_size": 0.0}}}, {"quantity": "shift from the substrate's own line, of a surface atom that the species has changed, in eV", "methods_and_checks": ["Plane-wave PAW DFT in VASP 6.6.1, as the difference of total energies with and without a core hole, corrected on a surface for the hole's periodic images. Each functional takes the same structure, which r²SCAN+rVV10 in our DFT code relaxed, mostly from a learned potential's proposal. Each element's binding energies are tied to one measured line, so the functionals' agreement on their size shows little, and it's their changes between members that test them. The runs have a frozen core, and on our test molecules r²SCAN's 2p shifts of Al, Si, P and S were on average 6 to 7% larger than all-electron PySCF's, by up to 0.6 eV, and some metals' were off by as large a share or more. A small shift whose initial- and final-state parts nearly cancel can be off by a larger one. A member with unlike atoms of an element gives the sort that its note names. Unless the quantity names an element, that atom can be of another element from one member to the next, as the one that binds comes first. Outside metals each face has its own zero, its vacuum level, so a change of binding energy between faces includes that of their potentials, and spectra wouldn't show it as it stands. Members can differ in their site and coverage, and their own records have the known errors."], "members": [{"member": "Cl", "note": "1s of surface O bonded to 2 Al, and to Al of the species; its sort is unchecked against measurements", "r²SCAN": -0.14, "HSE06": -0.14, "PBEsol": -0.13}, {"member": "Me", "note": "1s of surface O bonded to 2 Al, and to Al of the species; its sort is unchecked against measurements", "r²SCAN": -0.04, "HSE06": -0.03, "PBEsol": -0.04}], "agreement": {"margin": 0.1, "all methods": {"on_each_member's_sign": {"agree": 1, "disagree": 0, "too_close_to_tell": 1}, "on_each_pair's_order": {"agree": 0, "disagree": 0, "too_close_to_tell": 1}}, "HSE06 against r²SCAN": {"on_each_member's_sign": {"agree": 1, "disagree": 0, "too_close_to_tell": 1}, "on_each_pair's_order": {"agree": 0, "disagree": 0, "too_close_to_tell": 1}, "mean_difference": 0.005, "mean_absolute_difference_as_percent_of_the_mean_size": null, "mean_absolute_difference_in_changes_between_members_as_percent_of_their_mean_size": null}, "PBEsol against r²SCAN": {"on_each_member's_sign": {"agree": 1, "disagree": 0, "too_close_to_tell": 1}, "on_each_pair's_order": {"agree": 0, "disagree": 0, "too_close_to_tell": 1}, "mean_difference": 0.005, "mean_absolute_difference_as_percent_of_the_mean_size": null, "mean_absolute_difference_in_changes_between_members_as_percent_of_their_mean_size": null}}}]}